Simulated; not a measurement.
{"material": "amorphous Al₀.₈Dy₀.₂O₁.₅ on Ge", "family": "amorphous insulators on silicon, germanium and other cubic channels", "design": {"channel": "Ge", "host": "Al", "guest": "Dy", "share": 0.2, "nitrogen": 0}, "what": "one periodic stack of amorphous Al₀.₈Dy₀.₂O₁.₅ and Ge(001), with two interfaces", "formula": "Al45Dy11Ge88O100", "method": "A stack is periodic, with two abrupt interfaces on Ge(001), and has no native oxide, interlayer, hydrogen or fixed charge. The insulator has just enough extra anions to take the electrons of the faces' cut bonds. The insulator was melted and quenched between the faces by the learned potential PET-MAD, with every mass set to 25 u, under restraints that keep the channel whole, its back bonds free of anions, the anions apart and the film unpolarised. Then r²SCAN relaxed it for up to about eight steps at one k-point, with the channel's inner planes held, and lined up the two sides by the potentials at their atoms. The insulator's edges are medians over 6 cells of the glass alone, which PET-MAD quenched and r²SCAN relaxed. They are from PBE0 with 1/ε∞ of exact exchange, in one snapshot of PET-MAD's zero-point and 300 K vibrations. The channel's edges are HSE06's at r²SCAN's lattice, with the valence edge raised as spin–orbit coupling raises r²SCAN's. The code is our DFT code, but for the channel's lattice and spin–orbit shift and the glass's ε∞, which are VASP's.", "check_against_measurements": {"summary": "This method failed its check, against internal photoemission from one group on 12 channels and photoemission from seven groups on silicon. Between channels, a change in the insulator's conduction edge over the channel's valence edge was 0.68 eV off (root mean square), where 0.5 was allowed and predicting no change gives 0.70. A change of insulator was 0.69 eV off for electrons, against 0.64, and 0.87 for holes, against 0.92. Without silica, both were about twice as far off as predicting no change. Against internal photoemission, the conduction edges of insulators other than silica lay 0.5 eV too low on silicon, on average, and 0.5 eV too high on germanium. Barriers for holes were 0.7 eV too high on average, and Al₂O₃'s and HfO₂'s on silicon 0.9 to 2.3 eV too high. Nine of the alloy channels weren't compared, SiGe among them. The channel's gap, which the barrier for electrons subtracts, is unchecked, as are the density, the permittivity and the bonds.", "properties": {}}, "known_limit": "Where our DFT code holds a lanthanide's 4f shell in the core, it uses pslibrary's PAW files with an added f projector. That projector was set by agreement with VASP, so a repeat in VASP isn't wholly independent.", "caveats": ["The potential feels no long-range field, and it sets where the ions near the interface end up, and so the interface's dipole. Melting eight pairs again in r²SCAN moved their mean barriers by up to 0.7 eV, and the standard errors leave that out.", "A stack has a gap if r²SCAN gives it over 0.3 eV at its one k-point. The others are averaged in, and the mean is unsound if they are the majority.", "The learned potential treated Dy as Y. DFT has Dy with its 4f shell in the core, so the edges leave out any 4f levels.", "By our own rule, a cell is partly crystallised if its cations' strongest Bragg peak is over half a perfect crystal's. Glassy ones have 0.15 to 0.4 of it, and some lie between.", "The hybrid's gaps of these glasses can miss those of real films by about 2 eV either way. Silica's is 9.9 eV against a measured 8.9 (Afanas'ev and Stesmans, 2000)."], "against_photoemission": "This very pair wasn't compared. In the check's Al₂O₃ on Ge, the insulator's conduction edge over the channel's valence edge is 0.58 eV above one group's measured value, and the barrier for holes is 0.48 eV above what follows from that group's gap of the insulator. This design may miss by another amount.", "this_stack": {"electron_barrier_ev": 3.031, "hole_barrier_ev": 3.173, "r2scan_gap_at_one_k_point_ev": 0.706}, "mean_of_all_stacks": {"electron_barrier_ev": 2.745, "hole_barrier_ev": 3.46, "percent_with_a_gap": 80.0}, "partly_crystallised": false, "strongest_bragg_peak_of_the_cations": 0.156, "mean_atom_of_the_channel_faces": {"bonds_to_insulator_anions": 2.062, "bonds_to_insulator_cations": 0.125, "bonds_along_the_face": 0.0, "share_with_under_four_bonds": 0.0}, "largest_force_left_ev_angstrom": 0.042, "quench_ps": 13.8, "structure_from_learned_potential": {"lattice_angstrom": [[11.361, 0.0, 0.0], [0.0, 11.361, 0.0], [0.0, 0.0, 31.765]], "sites_fractional": [["Ge", 0.0259, 0.031, 0.4543], ["Ge", 0.2422, 0.2381, 0.456], ["Ge", 0.0529, 0.5114, 0.4397], ["Ge", 0.2668, 0.7671, 0.4532], ["Ge", 0.4852, 0.9741, 0.4491], ["Ge", 0.762, 0.2584, 0.439], ["Ge", 0.5062, 0.5346, 0.4482], ["Ge", 0.726, 0.7268, 0.4546], ["Ge", 0.152, 0.3689, 0.3977], ["Ge", 0.3807, 0.1272, 0.4082], ["Ge", 0.1242, 0.8783, 0.409], ["Ge", 0.3798, 0.6452, 0.4009], ["Ge", 0.6189, 0.3866, 0.4039], ["Ge", 0.8942, 0.1279, 0.4016], ["Ge", 0.6307, 0.8686, 0.4043], ["Ge", 0.881, 0.6248, 0.4099], ["Ge", 0.0096, 0.2551, 0.3564], ["Ge", 0.2518, 0.0024, 0.3616], ["Ge", 0.9982, 0.7526, 0.3619], ["Ge", 0.2637, 0.5089, 0.3566], ["Ge", 0.4996, 0.252, 0.3601], ["Ge", 0.7541, 0.0016, 0.3603], ["Ge", 0.5067, 0.7584, 0.356], ["Ge", 0.7545, 0.505, 0.3604], ["Ge", 0.125, 0.125, 0.3129], ["Ge", 0.375, 0.375, 0.3129], ["Ge", 0.125, 0.625, 0.3129], ["Ge", 0.375, 0.875, 0.3129], ["Ge", 0.625, 0.125, 0.3129], ["Ge", 0.875, 0.375, 0.3129], ["Ge", 0.625, 0.625, 0.3129], ["Ge", 0.875, 0.875, 0.3129], ["Ge", 0.0, 0.0, 0.2682], ["Ge", 0.25, 0.25, 0.2682], ["Ge", 0.0, 0.5, 0.2682], ["Ge", 0.25, 0.75, 0.2682], ["Ge", 0.5, 0.0, 0.2682], ["Ge", 0.75, 0.25, 0.2682], ["Ge", 0.5, 0.5, 0.2682], ["Ge", 0.75, 0.75, 0.2682], ["Ge", 0.125, 0.375, 0.2235], ["Ge", 0.375, 0.125, 0.2235], ["Ge", 0.125, 0.875, 0.2235], ["Ge", 0.375, 0.625, 0.2235], ["Ge", 0.625, 0.375, 0.2235], ["Ge", 0.875, 0.125, 0.2235], ["Ge", 0.625, 0.875, 0.2235], ["Ge", 0.875, 0.625, 0.2235], ["Ge", 0.0, 0.25, 0.1788], ["Ge", 0.25, 0.0, 0.1788], ["Ge", 0.0, 0.75, 0.1788], ["Ge", 0.25, 0.5, 0.1788], ["Ge", 0.5, 0.25, 0.1788], ["Ge", 0.75, 0.0, 0.1788], ["Ge", 0.5, 0.75, 0.1788], ["Ge", 0.75, 0.5, 0.1788], ["Ge", 0.125, 0.125, 0.1341], ["Ge", 0.375, 0.375, 0.1341], ["Ge", 0.125, 0.625, 0.1341], ["Ge", 0.375, 0.875, 0.1341], ["Ge", 0.625, 0.125, 0.1341], ["Ge", 0.875, 0.375, 0.1341], ["Ge", 0.625, 0.625, 0.1341], ["Ge", 0.875, 0.875, 0.1341], ["Ge", 0.9977, 0.997, 0.0885], ["Ge", 0.2588, 0.2475, 0.0894], ["Ge", 0.0073, 0.4964, 0.0899], ["Ge", 0.2498, 0.7486, 0.0911], ["Ge", 0.5117, 0.9899, 0.0912], ["Ge", 0.7491, 0.2513, 0.0882], ["Ge", 0.4992, 0.4988, 0.0859], ["Ge", 0.754, 0.7488, 0.0894], ["Ge", 0.1451, 0.3837, 0.0455], ["Ge", 0.3942, 0.1191, 0.05], ["Ge", 0.1259, 0.8679, 0.0463], ["Ge", 0.3702, 0.6328, 0.0445], ["Ge", 0.6322, 0.3758, 0.0399], ["Ge", 0.8729, 0.1225, 0.0438], ["Ge", 0.636, 0.8732, 0.0438], ["Ge", 0.8832, 0.6254, 0.0475], ["Ge", 0.021, 0.2453, 0.01], ["Ge", 0.2546, 0.0038, 0.0102], ["Ge", 0.0141, 0.7336, 0.0002], ["Ge", 0.2323, 0.5338, 0.9961], ["Ge", 0.5209, 0.2221, 0.001], ["Ge", 0.7326, 0.017, 0.995], ["Ge", 0.5076, 0.7474, 0.0027], ["Ge", 0.7899, 0.4855, 0.0009], ["O", 0.222, 0.6442, 0.6996], ["O", 0.8294, 0.1523, 0.6299], ["Al", 0.8838, 0.7671, 0.6083], ["O", 0.7485, 0.3715, 0.8458], ["O", 0.5606, 0.6857, 0.8188], ["Al", 0.9121, 0.3214, 0.9352], ["Al", 0.4493, 0.7694, 0.6059], ["Al", 0.3663, 0.9473, 0.7587], ["O", 0.1497, 0.1233, 0.0013], ["O", 0.7942, 0.6419, 0.6072], ["Dy", 0.6205, 0.0616, 0.8951], ["Al", 0.8107, 0.1551, 0.7358], ["Al", 0.5823, 0.0384, 0.719], ["Al", 0.6995, 0.2504, 0.5163], ["Al", 0.9083, 0.0232, 0.63], ["O", 0.1733, 0.5927, 0.4615], ["O", 0.2069, 0.9233, 0.8625], ["Al", 0.6544, 0.9244, 0.6235], ["O", 0.9518, 0.7565, 0.6576], ["O", 0.7538, 0.8134, 0.4979], ["Al", 0.682, 0.3377, 0.8928], ["O", 0.6077, 0.9988, 0.578], ["Al", 0.23, 0.2563, 0.859], ["O", 0.2894, 0.1472, 0.823], ["O", 0.9663, 0.413, 0.8963], ["O", 0.8079, 0.9091, 0.6152], ["Al", 0.6289, 0.6214, 0.6135], ["Al", 0.2111, 0.748, 0.8524], ["O", 0.5717, 0.2947, 0.5413], ["O", 0.7899, 0.5439, 0.9478], ["Al", 0.3192, 0.3368, 0.635], ["O", 0.8459, 0.6907, 0.8653], ["O", 0.8314, 0.2165, 0.7855], ["O", 0.8063, 0.3368, 0.4885], ["Dy", 0.1783, 0.7641, 0.755], ["O", 0.7117, 0.421, 0.7504], ["Al", 0.9262, 0.7939, 0.8321], ["Al", 0.2699, 0.5608, 0.5052], ["Al", 0.2554, 0.7562, 0.6627], ["O", 0.8358, 0.0063, 0.7365], ["O", 0.1634, 0.2219, 0.7555], ["Al", 0.6966, 0.7421, 0.8457], ["O", 0.9494, 0.9873, 0.5009], ["Al", 0.1356, 0.1098, 0.9446], ["O", 0.6522, 0.1713, 0.7303], ["O", 0.1779, 0.1478, 0.894], ["Dy", 0.543, 0.7477, 0.7041], ["Dy", 0.3559, 0.2478, 0.7438], ["Al", 0.8179, 0.5003, 0.5846], ["O", 0.429, 0.9513, 0.8107], ["Dy", 0.4173, 0.5531, 0.7922], ["O", 0.6187, 0.6219, 0.4722], ["Al", 0.0735, 0.0102, 0.8704], ["O", 0.8518, 0.2824, 0.7021], ["Al", 0.2543, 0.8182, 0.5559], ["O", 0.1648, 0.6192, 0.8855], ["O", 0.2916, 0.2818, 0.5076], ["O", 0.6025, 0.9572, 0.6734], ["O", 0.9804, 0.7871, 0.7347], ["O", 0.7805, 0.1646, 0.5493], ["O", 0.6385, 0.3204, 0.6444], ["O", 0.3172, 0.358, 0.8879], ["Al", 0.4135, 0.2714, 0.5435], ["O", 0.2566, 0.9829, 0.9542], ["O", 0.3884, 0.3391, 0.686], ["O", 0.1712, 0.9457, 0.5488], ["O", 0.2454, 0.509, 0.5543], ["O", 0.8934, 0.5393, 0.705], ["O", 0.2701, 0.7248, 0.5105], ["O", 0.5914, 0.6308, 0.9828], ["Al", 0.6408, 0.581, 0.934], ["Al", 0.7769, 0.873, 0.7507], ["O", 0.2839, 0.4894, 0.6437], ["Dy", 0.171, 0.1592, 0.559], ["O", 0.4763, 0.3604, 0.777], ["O", 0.5411, 0.9921, 0.5012], ["O", 0.5861, 0.4395, 0.921], ["Al", 0.3104, 0.5708, 0.5971], ["O", 0.4051, 0.7876, 0.6575], ["Al", 0.2823, 0.518, 0.8947], ["O", 0.3842, 0.8072, 0.7408], ["O", 0.6813, 0.1552, 0.4722], ["O", 0.4491, 0.8476, 0.9669], ["O", 0.6205, 0.9239, 0.7582], ["O", 0.044, 0.1047, 0.8272], ["O", 0.14, 0.3472, 0.8283], ["Al", 0.8612, 0.4176, 0.7345], ["O", 0.3984, 0.8719, 0.5682], ["O", 0.9415, 0.9103, 0.8694], ["O", 0.855, 0.3605, 0.608], ["O", 0.4262, 0.2752, 0.963], ["O", 0.9869, 0.0631, 0.5826], ["O", 0.1331, 0.1335, 0.4765], ["O", 0.7778, 0.9678, 0.9436], ["Al", 0.581, 0.3631, 0.5947], ["O", 0.9751, 0.8064, 0.568], ["O", 0.2472, 0.4432, 0.7487], ["O", 0.6148, 0.1107, 0.9751], ["O", 0.7477, 0.7576, 0.7151], ["Al", 0.7897, 0.2866, 0.6512], ["O", 0.175, 0.8609, 0.6883], ["O", 0.0996, 0.6131, 0.9781], ["O", 0.047, 0.4005, 0.4776], ["O", 0.9932, 0.0069, 0.672], ["Al", 0.8846, 0.688, 0.7033], ["O", 0.3066, 0.5085, 0.9496], ["Dy", 0.934, 0.3038, 0.8309], ["O", 0.0313, 0.234, 0.9535], ["O", 0.5544, 0.2478, 0.8864], ["O", 0.9791, 0.4024, 0.772], ["Al", 0.897, 0.2116, 0.5814], ["O", 0.8971, 0.5076, 0.5399], ["O", 0.2212, 0.2377, 0.6149], ["Al", 0.3364, 0.0128, 0.8488], ["Al", 0.9135, 0.9101, 0.9244], ["Al", 0.1291, 0.369, 0.7724], ["Al", 0.4787, 0.692, 0.8676], ["O", 0.6086, 0.5854, 0.6665], ["Al", 0.0237, 0.8696, 0.6884], ["Al", 0.1563, 0.1007, 0.7893], ["O", 0.6035, 0.78, 0.6137], ["Dy", 0.5769, 0.4284, 0.7026], ["Al", 0.9457, 0.3831, 0.5163], ["O", 0.3599, 0.8923, 0.4648], ["O", 0.6246, 0.0992, 0.8278], ["Al", 0.3041, 0.5135, 0.7009], ["Dy", 0.7334, 0.988, 0.5205], ["O", 0.2143, 0.9683, 0.7707], ["O", 0.6385, 0.8869, 0.8576], ["O", 0.3832, 0.1236, 0.5553], ["O", 0.0719, 0.759, 0.8226], ["O", 0.785, 0.2501, 0.9194], ["O", 0.0048, 0.271, 0.5481], ["Al", 0.4719, 0.0008, 0.5515], ["O", 0.0304, 0.0088, 0.9277], ["O", 0.4605, 0.6186, 0.5943], ["O", 0.4322, 0.0685, 0.733], ["O", 0.8986, 0.3734, 0.9891], ["O", 0.4281, 0.0136, 0.8944], ["Dy", 0.9726, 0.5991, 0.9059], ["O", 0.4093, 0.5537, 0.8664], ["O", 0.4063, 0.4999, 0.4882], ["O", 0.2495, 0.7236, 0.6036], ["O", 0.426, 0.3494, 0.5937], ["Dy", 0.6476, 0.2769, 0.7965], ["Al", 0.3661, 0.8977, 0.9245], ["Al", 0.4567, 0.3403, 0.9145], ["O", 0.6594, 0.4893, 0.5831], ["Al", 0.0178, 0.9378, 0.5486], ["O", 0.2847, 0.6855, 0.8086], ["O", 0.3584, 0.7775, 0.8878], ["O", 0.4429, 0.5644, 0.7234], ["Al", 0.5858, 0.958, 0.8115], ["O", 0.616, 0.6835, 0.8953], ["O", 0.7978, 0.8085, 0.8016], ["O", 0.9512, 0.7757, 0.9505]]}, "structure_after_r2scan": {"lattice_angstrom": [[11.361, 0.0, 0.0], [0.0, 11.361, 0.0], [0.0, 0.0, 31.765]], "sites_fractional": [["Ge", 0.0132, 0.0272, 0.4504], ["Ge", 0.2319, 0.2312, 0.4527], ["Ge", 0.0309, 0.4951, 0.4362], ["Ge", 0.2723, 0.7783, 0.4503], ["Ge", 0.4968, 0.9821, 0.4506], ["Ge", 0.7372, 0.2584, 0.4361], ["Ge", 0.4967, 0.5291, 0.4441], ["Ge", 0.7166, 0.7216, 0.4489], ["Ge", 0.1446, 0.365, 0.3958], ["Ge", 0.3809, 0.1241, 0.4091], ["Ge", 0.1206, 0.8799, 0.4074], ["Ge", 0.3722, 0.6436, 0.3996], ["Ge", 0.612, 0.3911, 0.3991], ["Ge", 0.8809, 0.133, 0.4021], ["Ge", 0.6274, 0.8707, 0.4028], ["Ge", 0.8767, 0.6245, 0.4075], ["Ge", 0.0041, 0.2504, 0.3555], ["Ge", 0.252, 0.0019, 0.361], ["Ge", 0.998, 0.7512, 0.3605], ["Ge", 0.2592, 0.5056, 0.3559], ["Ge", 0.4958, 0.2488, 0.3588], ["Ge", 0.7527, 0.0008, 0.359], ["Ge", 0.503, 0.7571, 0.3555], ["Ge", 0.7536, 0.5063, 0.358], ["Ge", 0.125, 0.125, 0.3129], ["Ge", 0.375, 0.375, 0.3129], ["Ge", 0.125, 0.625, 0.3129], ["Ge", 0.375, 0.875, 0.3129], ["Ge", 0.625, 0.125, 0.3129], ["Ge", 0.875, 0.375, 0.3129], ["Ge", 0.625, 0.625, 0.3129], ["Ge", 0.875, 0.875, 0.3129], ["Ge", 0.0, 0.0, 0.2682], ["Ge", 0.25, 0.25, 0.2682], ["Ge", 0.0, 0.5, 0.2682], ["Ge", 0.25, 0.75, 0.2682], ["Ge", 0.5, 0.0, 0.2682], ["Ge", 0.75, 0.25, 0.2682], ["Ge", 0.5, 0.5, 0.2682], ["Ge", 0.75, 0.75, 0.2682], ["Ge", 0.125, 0.375, 0.2235], ["Ge", 0.375, 0.125, 0.2235], ["Ge", 0.125, 0.875, 0.2235], ["Ge", 0.375, 0.625, 0.2235], ["Ge", 0.625, 0.375, 0.2235], ["Ge", 0.875, 0.125, 0.2235], ["Ge", 0.625, 0.875, 0.2235], ["Ge", 0.875, 0.625, 0.2235], ["Ge", 0.0, 0.25, 0.1788], ["Ge", 0.25, 0.0, 0.1788], ["Ge", 0.0, 0.75, 0.1788], ["Ge", 0.25, 0.5, 0.1788], ["Ge", 0.5, 0.25, 0.1788], ["Ge", 0.75, 0.0, 0.1788], ["Ge", 0.5, 0.75, 0.1788], ["Ge", 0.75, 0.5, 0.1788], ["Ge", 0.125, 0.125, 0.1341], ["Ge", 0.375, 0.375, 0.1341], ["Ge", 0.125, 0.625, 0.1341], ["Ge", 0.375, 0.875, 0.1341], ["Ge", 0.625, 0.125, 0.1341], ["Ge", 0.875, 0.375, 0.1341], ["Ge", 0.625, 0.625, 0.1341], ["Ge", 0.875, 0.875, 0.1341], ["Ge", 0.9932, 0.9986, 0.088], ["Ge", 0.2538, 0.2497, 0.0892], ["Ge", 0.0042, 0.4983, 0.0893], ["Ge", 0.2463, 0.7496, 0.0908], ["Ge", 0.5068, 0.9929, 0.0911], ["Ge", 0.7461, 0.2522, 0.0878], ["Ge", 0.4966, 0.4997, 0.086], ["Ge", 0.7504, 0.7512, 0.0892], ["Ge", 0.1363, 0.3813, 0.0435], ["Ge", 0.3831, 0.1167, 0.0489], ["Ge", 0.1166, 0.8648, 0.0453], ["Ge", 0.3634, 0.6303, 0.0438], ["Ge", 0.6232, 0.3733, 0.0389], ["Ge", 0.8643, 0.1213, 0.0421], ["Ge", 0.6264, 0.8726, 0.0433], ["Ge", 0.8746, 0.6232, 0.0464], ["Ge", 0.0096, 0.2448, 0.0079], ["Ge", 0.2403, 0.0031, 0.009], ["Ge", 0.0053, 0.7278, 0.9987], ["Ge", 0.2249, 0.5306, 0.995], ["Ge", 0.5075, 0.2207, 0.0002], ["Ge", 0.7177, 0.0168, 0.994], ["Ge", 0.4969, 0.7478, 0.0019], ["Ge", 0.7789, 0.4833, 0.9997], ["O", 0.1949, 0.6302, 0.697], ["O", 0.8011, 0.1398, 0.6245], ["Al", 0.8481, 0.7539, 0.6071], ["O", 0.7222, 0.3577, 0.8449], ["O", 0.5331, 0.6763, 0.8173], ["Al", 0.8933, 0.3159, 0.9335], ["Al", 0.4266, 0.7574, 0.6037], ["Al", 0.3346, 0.9318, 0.7582], ["O", 0.1373, 0.1222, 0.9986], ["O", 0.7656, 0.6253, 0.6027], ["Dy", 0.5906, 0.0527, 0.8946], ["Al", 0.7733, 0.1481, 0.7328], ["Al", 0.5494, 0.0269, 0.7206], ["Al", 0.658, 0.2033, 0.51], ["Al", 0.8815, 0.0123, 0.6279], ["O", 0.1466, 0.5661, 0.4625], ["O", 0.1777, 0.9101, 0.8606], ["Al", 0.6206, 0.9112, 0.628], ["O", 0.9215, 0.7451, 0.6548], ["O", 0.7344, 0.8035, 0.4936], ["Al", 0.6592, 0.3289, 0.8931], ["O", 0.5737, 0.9887, 0.5841], ["Al", 0.2041, 0.2453, 0.8571], ["O", 0.2609, 0.1342, 0.8206], ["O", 0.9417, 0.4052, 0.8929], ["O", 0.7732, 0.8996, 0.6153], ["Al", 0.6004, 0.6041, 0.6112], ["Al", 0.1822, 0.7366, 0.8508], ["O", 0.5452, 0.2644, 0.5402], ["O", 0.7718, 0.5383, 0.946], ["Al", 0.2926, 0.3244, 0.6317], ["O", 0.8171, 0.6813, 0.8633], ["O", 0.7989, 0.2054, 0.7826], ["O", 0.7641, 0.3099, 0.4901], ["Dy", 0.1496, 0.7496, 0.7532], ["O", 0.6818, 0.4099, 0.7489], ["Al", 0.8979, 0.7855, 0.831], ["Al", 0.2569, 0.5528, 0.5005], ["Al", 0.2311, 0.7423, 0.6608], ["O", 0.7939, 0.9985, 0.7302], ["O", 0.1333, 0.2068, 0.7531], ["Al", 0.6686, 0.7338, 0.8446], ["O", 0.942, 0.9731, 0.4956], ["Al", 0.1147, 0.1011, 0.9429], ["O", 0.6143, 0.1649, 0.7288], ["O", 0.1547, 0.134, 0.8914], ["Dy", 0.5126, 0.7302, 0.7034], ["Dy", 0.3268, 0.2355, 0.7429], ["Al", 0.7868, 0.4864, 0.5772], ["O", 0.3961, 0.9352, 0.8101], ["Dy", 0.3922, 0.5463, 0.7902], ["O", 0.613, 0.6135, 0.4659], ["Al", 0.0472, 0.0004, 0.8696], ["O", 0.8176, 0.2729, 0.698], ["Al", 0.2378, 0.8032, 0.5525], ["O", 0.1398, 0.6072, 0.8839], ["O", 0.2712, 0.2772, 0.505], ["O", 0.5661, 0.9382, 0.6767], ["O", 0.9551, 0.7752, 0.7318], ["O", 0.7544, 0.1258, 0.5411], ["O", 0.6111, 0.3075, 0.6411], ["O", 0.291, 0.3464, 0.8868], ["Al", 0.3861, 0.2541, 0.5425], ["O", 0.2365, 0.9727, 0.9533], ["O", 0.3579, 0.3225, 0.6834], ["O", 0.1458, 0.9235, 0.5474], ["O", 0.2282, 0.5044, 0.5498], ["O", 0.8628, 0.5297, 0.7032], ["O", 0.258, 0.7188, 0.5048], ["O", 0.5778, 0.6293, 0.9818], ["Al", 0.621, 0.5742, 0.9334], ["Al", 0.7425, 0.866, 0.7494], ["O", 0.2602, 0.4774, 0.6406], ["Dy", 0.1421, 0.1465, 0.5537], ["O", 0.4459, 0.3512, 0.7754], ["O", 0.5447, 0.9941, 0.5048], ["O", 0.5643, 0.4334, 0.9204], ["Al", 0.2881, 0.5589, 0.5943], ["O", 0.3806, 0.7725, 0.6551], ["Al", 0.2576, 0.5072, 0.8932], ["O", 0.3537, 0.7927, 0.7389], ["O", 0.6305, 0.157, 0.4579], ["O", 0.439, 0.8439, 0.9642], ["O", 0.5887, 0.9137, 0.7593], ["O", 0.0146, 0.0925, 0.8257], ["O", 0.1128, 0.3328, 0.8256], ["Al", 0.8303, 0.4068, 0.7322], ["O", 0.3804, 0.8573, 0.5644], ["O", 0.9163, 0.8996, 0.869], ["O", 0.819, 0.3425, 0.5993], ["O", 0.4084, 0.2708, 0.9629], ["O", 0.9576, 0.0462, 0.5788], ["O", 0.1251, 0.124, 0.4725], ["O", 0.7573, 0.9601, 0.9431], ["Al", 0.557, 0.3454, 0.5906], ["O", 0.908, 0.8102, 0.5613], ["O", 0.2165, 0.428, 0.7455], ["O", 0.5981, 0.1075, 0.9739], ["O", 0.7185, 0.7486, 0.7138], ["Al", 0.7625, 0.2751, 0.6459], ["O", 0.1489, 0.8473, 0.685], ["O", 0.0945, 0.6114, 0.9771], ["O", 0.9794, 0.3716, 0.4633], ["O", 0.9677, 0.9937, 0.6691], ["Al", 0.8553, 0.6786, 0.7024], ["O", 0.2938, 0.5015, 0.9473], ["Dy", 0.9054, 0.29, 0.8286], ["O", 0.014, 0.2289, 0.9512], ["O", 0.5305, 0.2407, 0.8866], ["O", 0.9492, 0.3879, 0.7692], ["Al", 0.8638, 0.1913, 0.5739], ["O", 0.8722, 0.4943, 0.5338], ["O", 0.1937, 0.2322, 0.6078], ["Al", 0.3059, 0.0009, 0.8481], ["Al", 0.892, 0.9007, 0.9242], ["Al", 0.0995, 0.3539, 0.7699], ["Al", 0.452, 0.6797, 0.8668], ["O", 0.581, 0.5689, 0.6642], ["Al", 0.9983, 0.8567, 0.6858], ["Al", 0.1267, 0.0869, 0.7876], ["O", 0.5811, 0.7664, 0.6121], ["Dy", 0.548, 0.4108, 0.7005], ["Al", 0.907, 0.3645, 0.5103], ["O", 0.3701, 0.8928, 0.4644], ["O", 0.5876, 0.0904, 0.8269], ["Al", 0.2757, 0.4986, 0.6986], ["Dy", 0.7266, 0.935, 0.5387], ["O", 0.1818, 0.9527, 0.7687], ["O", 0.611, 0.8785, 0.8571], ["O", 0.3512, 0.1055, 0.5506], ["O", 0.042, 0.7448, 0.8212], ["O", 0.7642, 0.2451, 0.9199], ["O", 0.9727, 0.2525, 0.5411], ["Al", 0.4517, 0.9912, 0.5507], ["O", 0.0074, 0.001, 0.9269], ["O", 0.4374, 0.6074, 0.5916], ["O", 0.399, 0.0545, 0.7332], ["O", 0.8885, 0.3742, 0.9866], ["O", 0.4008, 0.0034, 0.8926], ["Dy", 0.9471, 0.5913, 0.9028], ["O", 0.3834, 0.5411, 0.8638], ["O", 0.3946, 0.4947, 0.4835], ["O", 0.2271, 0.7119, 0.6004], ["O", 0.4015, 0.3358, 0.591], ["Dy", 0.6161, 0.2686, 0.7964], ["Al", 0.345, 0.8866, 0.9239], ["Al", 0.4327, 0.3363, 0.9141], ["O", 0.6284, 0.4755, 0.5782], ["Al", 0.9947, 0.9231, 0.5444], ["O", 0.2559, 0.6745, 0.8069], ["O", 0.3331, 0.766, 0.8874], ["O", 0.4149, 0.5499, 0.7207], ["Al", 0.5519, 0.9475, 0.812], ["O", 0.59, 0.6723, 0.8935], ["O", 0.7707, 0.8031, 0.8], ["O", 0.9363, 0.7665, 0.9493]]}, "definitions": "The barrier for holes is the channel's valence edge less the insulator's, and that for electrons is the insulator's conduction edge less the channel's. By our own rule, the glass's valence edge passes over one filled level for every 20 anions, which in oxides usually puts it 0.2 to 0.7 eV under the highest, and with nitrogen can put it further. Its conduction edge passes over up to as many empty levels that are spread over fewer than ten atoms.", "run_times": ["r²SCAN and HSE06 on the channel's crystal in our DFT code (8 atoms): 44 s on 16 vCPUs (Intel Xeon).", "melt, quench and vibrations of the glass with PET-MAD, 6 runs (115 atoms): 1,027 to 2,901 s each on 4 vCPUs (AMD EPYC, Intel Xeon).", "r²SCAN relaxation of the glass in our DFT code, 6 runs (115 atoms): 144 to 357 s each on 16 vCPUs (AMD EPYC, Intel Xeon).", "levels of the glass in our DFT code, once with HSE06 and twice with dielectric-dependent PBE0, 6 runs (115 atoms): 161 to 325 s each on 16 vCPUs (AMD EPYC, Intel Xeon).", "melt and quench of the insulator on the channel with PET-MAD, 10 runs (244 atoms): 864 to 1,401 s each on 16 vCPUs (AMD EPYC).", "r²SCAN relaxation of the stack in our DFT code, 10 runs (244 atoms): 256 to 697 s each on 16 vCPUs (AMD EPYC, Intel Xeon)."]}